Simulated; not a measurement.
{"fragment": "CH3CH2OH", "formula": "C2H6O", "covered_by": "PhEt*, 2 in the cell, or 1.3 a nm²", "abbreviations": {"PhEt": "ethylbenzene, C8H10"}, "face": "Ru(0001)", "about": "Part of a network of reactions for the thermal atomic layer deposition of Ru on itself. The slab was cut from the crystal at rev-vdW-DF2's lattice (a = 2.711, c = 4.276 Å), and is 6.4 Å thick, with its lowest 50% of atoms held. In rev-vdW-DF2's tests of this slab with Cl, CO and an adatom, a finer k-mesh than the energies' moved an energy of adsorption by up to 0.01 eV (0.5%), a wider cell (where the site was the same) by 0.01 eV (0.6%), and more held layers by 0.07 eV (3.3%), where the percentages are of those energies' mean size.", "method": "Plane-wave PAW DFT in our DFT code. rev-vdW-DF2 made the structures and vibrations, from starts that learned potentials proposed, and r²SCAN+rVV10, optB88-vdW and RPBE are single points on those structures. optB88-vdW is close kin to rev-vdW-DF2, so their agreement shows little. RPBE has no dispersion, so it binds large fragments too weakly, to the slab and to each other. A star marks what is adsorbed. Energies are electronic, with no zero-point energy unless they say so. PET-MAD ran with D3 dispersion. The slab is Ru100, with its lowest 50 atoms held, in a cell of 1.59 nm² by 25 Å, with a dipole correction. Its k-mesh is 2×2 shifted for structures and 3×3 shifted for energies, which are extrapolated from a Gaussian smearing of 0.2 eV. Each energy had a search for lower electronic states. rev-vdW-DF2's also tested for a magnet, and the other methods have spin only where it found one. In a bond or a structure the slab's atoms are marked (s) and the layer's (l), and z is from the slab's highest atom under the layer alone. Atoms count as bonded within 1.22 times the sum of their covalent radii plus 0.1 Å, and hollows of different stacking aren't told apart. Wavenumbers are with the slab held still, so by the reduced mass the stretch of a bond to one of its atoms is too low, by up to about half where that atom is much the lighter. The layer is held still too, so the stretch of a heavy atom's bond to one of its light atoms can be several times too low. The layer's copies are spectators, and whatever the equation names is added to them. Every structure has that same count, which stay whole on the slab but are arranged anew, and its energy is taken against the layer alone, as its own search arranged it, which needn't be the lowest way. What is added can squeeze the spectators into the rest of a small cell, which can cost more than on a wide face at this coverage. Only a metal atom that is added, bare or in a complex, may bond to spectators, and not if one of its ligands is their like. Any other bond to one counts as another species, and so as another step. Whether such a layer would form, or last at a process's temperature, isn't tested here.", "the_layer_alone_in_rev-vdW-DF2": {"copies_by_their_bonds": {"C to 1 Ru (×5)": 2}}, "known_errors": ["Against 9 binding energies of H, O and small molecules on Ru, Rh and Ir, derived from measurements, the mean absolute error was 0.33 eV (29% of the mean size) in rev-vdW-DF2, 0.49 (43%) in r²SCAN+rVV10, 0.33 (29%) in optB88-vdW and 0.29 (25%) in RPBE. In rev-vdW-DF2, all of them were too strong. RPBE's error is mostly that of NH₃ and two alkanes, which it binds too weakly or not at all. In rev-vdW-DF2, 7 differences between them of over 0.2 eV (0.61 on average) were 25% off, and 100% had the right sign. So rev-vdW-DF2 missed our pass mark (0.2 eV and 25%, with differences under 50% off and 85% right in sign). Trends between faces are barely tested. No measured case had a halogen, a precursor or a large ligand, or was on Mo or a compound.", "That check is of clean faces. Among spectators only two values were checked, water's binding among O on Ru and CO's barrier to burning among O on Rh (with 0.44 of a layer, against the measured 0.5), and the mean absolute error was 0.18 eV (20% of the mean size) in rev-vdW-DF2, 0.33 (37%) in r²SCAN+rVV10, 0.18 (21%) in optB88-vdW and 0.27 (30%) in RPBE. These are too few for a pass.", "A lower arrangement may exist. A fragment that is no step's reactant has seldom had such a start.", "Of 161 random states and tops on covered faces, a search twice as long from another seed found one lower by over 0.1 eV for 29 (18%), by 1.12 eV at most, and only a higher one for 25. It found one for 1 of the 2 that had none.", "In 14 random cases with no spin in the narrower cells, VASP's r²SCAN+rVV10 gave the saddles' heights over their two ends within 0.008 eV of this program's on average (1.0% of their mean size), and 0.04 eV at worst."], "search": "The learned potential PET-MAD relaxed 73 starts, and then 32 changes to the lowest. Another learned potential relaxed the lowest again. DFT relaxed 4 of the proposed structures.", "reaction": "CH3CH2OH(g) → CH3CH2OH*", "its_energy_eV": {"covered": {"rev-vdW-DF2": -0.71, "r²SCAN+rVV10": -0.85, "optB88-vdW": -0.79, "RPBE": 0.16, "range": "1.01 eV, 161% of their mean size (0.14 eV without RPBE)", "signs": "differ, but only by RPBE's"}, "clean": {"rev-vdW-DF2": -0.83, "r²SCAN+rVV10": -1.02, "optB88-vdW": -0.88, "RPBE": -0.03}}, "rise_from_the_clean_face_eV": {"rev-vdW-DF2": 0.13, "r²SCAN+rVV10": 0.16, "optB88-vdW": 0.09, "RPBE": 0.19, "range": "0.10 eV, 70% of their mean size (0.07 eV without RPBE)", "signs": "agree"}, "in_rev-vdW-DF2": {"bonded": "O to 1 Ru", "bonded_on_the_clean_face": "O to 1 Ru", "bonds_to_the_slab_Å": {"O8–Ru(s)": [2.35]}, "own_bonds_Å": {"C1–H2": 1.1, "C1–H3": 1.1, "C1–H4": 1.11, "C1–C5": 1.51, "C5–H6": 1.11, "C5–H7": 1.1, "C5–O8": 1.46, "O8–H9": 0.99}, "bader_charge_e": -0.04, "bader_charges_e": {"C1": 0.02, "H2": 0.0, "H3": 0.0, "H4": 0.01, "C5": 0.44, "H6": 0.01, "H7": 0.0, "O8": -1.06, "H9": 0.53}, "work_function_eV": {"the_layer_alone": 3.92, "with_it": 3.65}, "wavenumbers_cm-1": "59 72 81 110 152 203 282 404 526 778 843 997 1033 1122 1202 1247 1342 1376 1417 1426 1443 2853 2879 2944 2977 3012 3360", "to_the_nearest_spectators_Å": ["H4–H(l) 2.44", "H3–H(l) 2.59"], "structure_Å": "C1 0.00 0.00 3.51; H2 -0.14 0.91 4.12; H3 0.61 -0.71 4.09; H4 0.56 0.27 2.60; C5 -1.34 -0.59 3.14; H6 -1.96 0.13 2.58; H7 -1.90 -0.92 4.04; O8 -1.10 -1.76 2.31; H9 -1.96 -2.24 2.17; Ru(s) -0.93 -1.58 -0.03; H(l) 1.10 2.65 2.53; H(l) 2.22 -2.00 2.53"}, "notes": ["Some of the clean face's values are from a cell of another width."], "run_times": ["a search for a fragment's layers with the learned potential PET-MAD (208 atoms): 3,954 s on 16 vCPUs (AMD EPYC).", "anneals by molecular dynamics, and relaxations with a learned potential, and not DFT (136 atoms): 114 s on one shared H100.", "relaxations with a learned potential, and not DFT, 2 runs (136 to 145 atoms): 2 s each on one shared H100.", "rev-vdW-DF2 relaxation of a slab in our DFT code, 8 runs (136 to 145 atoms): 252 to 1,315 s each on 16 vCPUs (AMD EPYC, Intel Xeon).", "rev-vdW-DF2 single point on a slab in our DFT code, with a search for lower electronic states, 3 runs (136 to 145 atoms): 80 to 985 s each on 16 vCPUs (AMD EPYC).", "a search for a fragment's poses with the learned potential PET-MAD (109 atoms): 677 s on 16 vCPUs (AMD EPYC).", "a search for a fragment's poses among spectators with the learned potential PET-MAD (145 atoms): 622 s on 16 vCPUs (Intel Xeon).", "r²SCAN+rVV10 single point on a slab in our DFT code, with a search for lower electronic states, 2 runs (136 to 145 atoms): 437 to 528 s each on 16 vCPUs (AMD EPYC, Intel Xeon).", "optB88-vdW single point on a slab in our DFT code, with a search for lower electronic states, 2 runs (136 to 145 atoms): 120 to 273 s each on 16 vCPUs (AMD EPYC, Intel Xeon).", "RPBE single point on a slab in our DFT code, with a search for lower electronic states, 2 runs (136 to 145 atoms): 102 to 109 s each on 16 vCPUs (AMD EPYC).", "rev-vdW-DF2 force constants of an adsorbate by finite differences in our DFT code, 2 runs (145 atoms): 1,074 to 1,088 s each on 16 vCPUs (AMD EPYC, Intel Xeon)."]}